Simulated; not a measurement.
{"formula": "YVF7", "space_group": "P2_1/c", "property": "phonon spectrum", "method": {"name": "harmonic phonons by finite displacements in r²SCAN+U", "program": "The DFT code for the forces and phonopy 4.13 for the interpolation, with our own scripts for the force constants and sums", "known_error": "In our tests of r²SCAN on magnetic insulators, mostly with a U, the highest optical frequency at Γ, without any longitudinal shift, was typically 1% from the measured one and at worst 35% (17 crystals), and the entropy, which lacks the spins' part, up to 22% too low (4)."}, "notes": ["The force constants are from frozen waves at 8 distinct wavevectors, on a superlattice that is at least 10 Å across.", "The LO–TO splitting is from Born charges and ε∞ found by perturbation theory with PBEsol+U, on the crystal as relaxed in PBEsol+U, with a U of 2.4 eV on V, so the longitudinal modes and the highest frequency are less sure than the rest.", "The optical frequencies at Γ are without the shift of the longitudinal modes.", "The sums over the modes are given whether or not the crystal survives to each temperature, and leave out anharmonicity, thermal expansion and the spins' part.", "An instability between the calculated wavevectors could be missed, as could a weak one to a uniform strain.", "The Debye temperature is that of a Debye spectrum with the same mean frequency, and can lie far from the usual one, which rests on the sound waves.", "The dispersion's lines are in the reciprocal axes of the conventional cell, and run from Γ up to the wave that doubles the primitive cell. A point with * is interpolated, which is least sure for the lowest branches, and can make a real mode imaginary. At ζ = 0 the longitudinal modes have their shift for that direction. Only the lowest and the highest modes are listed, and … stands for the rest.", "Wavevectors q are in the reciprocal axes of the conventional cell.", "The remaining notes are on the crystal's structure and ground state.", "In our tests on five chlorides and bromides, the gap in r²SCAN with a U was up to 1.5 eV too narrow. We have tested no fluoride, whose gap may be several eV too narrow.", "r²SCAN+U can choose the wrong magnetic order, or give one to a crystal that really has none.", "A U can give moments to a compound with one d electron that really has none, as it does the metal SrVO₃, and VO₂, whose ions really pair."], "caution": "The crystal's structure or ground state is in some doubt; see the notes after the results.", "structure": {"cell": {"a": 8.703, "b": 5.419, "c": 11.654, "beta": 117.06}, "sites": [["Y", "4e", 0.1919, 0.2412, 0.2693], ["V", "4e", 0.2734, 0.7468, 0.0448], ["F", "4e", 0.0308, 0.589, 0.7291], ["F", "4e", 0.0435, 0.7411, 0.9533], ["F", "4e", 0.2527, 0.5472, 0.1691], ["F", "4e", 0.2684, 0.0242, 0.1374], ["F", "4e", 0.2858, 0.038, 0.4568], ["F", "4e", 0.2937, 0.5523, 0.4232], ["F", "4e", 0.4945, 0.2347, 0.3616]], "relaxed_in": "r²SCAN+U (U = 1 eV on V)", "starting_structure": "a guess, made by putting other elements into another crystal's structure, and relaxing or resizing it with learned potentials"}, "values": {"has_imaginary_modes": false, "highest_frequency_cm-1": 737, "optical_frequencies_at_gamma_cm-1": [64, 72, 74, 81, 88, 89, 92, 97, 101, 102, 103, 108, 113, 120, 127, 130, 133, 133, 136, 144, 145, 156, 162, 166, 168, 169, 171, 172, 176, 181, 182, 183, 184, 187, 189, 191, 198, 202, 207, 207, 208, 210, 214, 216, 217, 222, 225, 228, 240, 244, 244, 250, 261, 267, 268, 270, 276, 277, 280, 284, 287, 289, 293, 294, 295, 312, 312, 318, 327, 331, 335, 338, 341, 344, 345, 348, 351, 419, 420, 454, 459, 471, 484, 487, 488, 490, 494, 496, 522, 526, 526, 538, 541, 549, 563, 583, 598, 607, 642, 645, 652, 655, 664, 702, 718], "highest_longitudinal_frequency_at_gamma_cm-1": 737, "frequencies_at_zone_boundary_cm-1": {"q = (1/2, 0, 0)": [43, 48, 58, 58, 68, 72, 85, 90, 92, 97, 97, 102, 108, 109, 112, 112, 112, 119, 122, 126, 132, 141, 144, 145, 151, 158, 160, 166, 167, 171, 174, 175, 176, 176, 182, 186, 188, 190, 191, 200, 200, 204, 210, 210, 212, 213, 218, 224, 225, 231, 232, 235, 249, 254, 258, 267, 268, 270, 273, 275, 276, 278, 286, 286, 294, 295, 295, 304, 311, 316, 318, 324, 331, 332, 334, 346, 346, 346, 346, 348, 420, 420, 456, 466, 482, 485, 488, 488, 488, 488, 508, 517, 525, 532, 535, 541, 543, 551, 607, 632, 648, 652, 653, 656, 667, 683, 702, 723], "q = (0, 0, 1/2)": [51, 51, 66, 66, 69, 69, 80, 80, 87, 87, 93, 93, 101, 101, 112, 112, 118, 118, 128, 128, 137, 137, 148, 148, 155, 155, 158, 158, 170, 170, 177, 177, 180, 180, 184, 184, 190, 190, 199, 199, 206, 206, 212, 212, 213, 213, 222, 222, 231, 231, 241, 241, 251, 251, 262, 262, 264, 264, 273, 273, 282, 282, 284, 284, 290, 290, 302, 302, 310, 310, 323, 323, 335, 335, 339, 339, 345, 345, 350, 350, 420, 420, 456, 456, 477, 477, 489, 489, 491, 491, 513, 513, 528, 528, 537, 537, 565, 565, 593, 593, 647, 647, 658, 658, 679, 679, 718, 718], "q = (1/2, 1/2, 0)": [66, 66, 80, 80, 85, 85, 93, 93, 106, 106, 108, 108, 114, 114, 121, 121, 124, 124, 136, 136, 141, 141, 145, 145, 155, 155, 162, 162, 169, 169, 176, 176, 179, 179, 188, 188, 191, 191, 200, 200, 200, 200, 202, 202, 210, 210, 213, 213, 218, 218, 225, 225, 244, 244, 249, 249, 255, 255, 266, 266, 282, 282, 284, 284, 293, 293, 306, 306, 307, 307, 312, 312, 326, 326, 344, 344, 351, 351, 362, 362, 440, 440, 444, 444, 478, 478, 488, 488, 495, 495, 526, 526, 541, 541, 563, 563, 569, 569, 585, 585, 623, 623, 648, 648, 651, 651, 708, 708], "q = (1/2, 0, 1/2)": [67, 67, 71, 71, 78, 78, 83, 83, 91, 91, 99, 99, 103, 103, 108, 108, 118, 118, 122, 122, 127, 127, 139, 139, 157, 157, 162, 162, 165, 165, 173, 173, 182, 182, 187, 187, 189, 189, 198, 198, 203, 203, 208, 208, 211, 211, 220, 220, 225, 225, 235, 235, 254, 254, 262, 262, 271, 271, 272, 272, 278, 278, 285, 285, 292, 292, 300, 300, 312, 312, 322, 322, 332, 332, 340, 340, 345, 345, 349, 349, 420, 420, 460, 460, 481, 481, 488, 488, 492, 492, 504, 504, 528, 528, 535, 535, 576, 576, 597, 597, 648, 648, 657, 657, 684, 684, 710, 710], "q = (1/2, 1/2, 1/2)": [77, 77, 79, 79, 92, 92, 95, 95, 97, 97, 106, 106, 116, 116, 120, 120, 128, 128, 131, 131, 140, 140, 149, 149, 155, 155, 160, 160, 170, 170, 176, 176, 181, 181, 185, 185, 188, 188, 191, 191, 202, 202, 203, 203, 212, 212, 215, 215, 225, 225, 228, 228, 245, 245, 250, 250, 257, 257, 263, 263, 278, 278, 281, 281, 293, 293, 295, 295, 308, 308, 309, 309, 340, 340, 340, 340, 356, 356, 357, 357, 442, 442, 442, 442, 479, 479, 484, 484, 515, 515, 516, 516, 543, 543, 544, 544, 573, 573, 576, 576, 647, 647, 648, 648, 674, 674, 679, 679], "q = (0, 1/2, 0)": [82, 82, 89, 89, 93, 93, 101, 101, 102, 102, 108, 108, 114, 114, 123, 123, 129, 129, 135, 135, 138, 138, 143, 143, 149, 149, 156, 156, 163, 163, 173, 173, 178, 178, 182, 182, 194, 194, 197, 197, 201, 201, 206, 206, 210, 210, 215, 215, 225, 225, 230, 230, 244, 244, 250, 250, 259, 259, 266, 266, 269, 269, 288, 288, 292, 292, 297, 297, 308, 308, 315, 315, 326, 326, 347, 347, 351, 351, 360, 360, 439, 439, 443, 443, 480, 480, 490, 490, 494, 494, 524, 524, 536, 536, 551, 551, 563, 563, 619, 619, 645, 645, 650, 650, 663, 663, 669, 669], "q = (0, 1/2, 1/2)": [85, 85, 88, 88, 95, 95, 101, 101, 104, 104, 110, 110, 111, 111, 122, 122, 131, 131, 132, 132, 136, 136, 144, 144, 152, 152, 157, 157, 164, 164, 174, 174, 182, 182, 184, 184, 190, 190, 194, 194, 201, 201, 207, 207, 213, 213, 216, 216, 219, 219, 221, 221, 243, 243, 250, 250, 266, 266, 271, 271, 273, 273, 282, 282, 287, 287, 290, 290, 308, 308, 313, 313, 340, 340, 343, 343, 353, 353, 357, 357, 441, 441, 442, 442, 480, 480, 486, 486, 506, 506, 513, 513, 543, 543, 543, 543, 589, 589, 593, 593, 647, 647, 647, 647, 667, 667, 670, 670]}, "dispersion_cm-1": {"(ζ, 0, 0)": {"ζ = 0": [0, 0, 0, 64, 71, 74, 81, 88, 89, 92, 101, 102, 103, 104, 110, 113, 120, "…", 655, 664, 702, 718, 736], "ζ = 1/4*": [24, 28, 57, 65, 70, 72, 74, 90, 91, 94, 97, 100, 104, 106, 109, "…", 658, 679, 688, 705, 732], "ζ = 1/2": [43, 48, 58, 58, 68, 72, 85, 90, 92, 97, 97, 102, 108, 109, 112, "…", 656, 667, 683, 702, 723]}, "(0, ζ, 0)": {"ζ = 0": [0, 0, 0, 64, 71, 74, 81, 88, 89, 92, 97, 101, 102, 103, 108, 113, 120, "…", 655, 664, 684, 702, 719], "ζ = 1/4*": [44, 69, 71, 77, 81, 85, 91, 92, 96, 99, 105, 108, 110, 115, 115, "…", 650, 659, 682, 683, 693], "ζ = 1/2": [82, 82, 89, 89, 93, 93, 101, 101, 101, 101, 108, 108, 114, 114, 123, 123, 129, 129, 135, 135, 138, 138, 143, 143, 149, 149, 156, 156, 163, 163, "…", 619, 619, 645, 645, 650, 650, 663, 663, 669, 669]}, "(0, 0, ζ)": {"ζ = 0": [0, 0, 0, 64, 71, 74, 81, 88, 89, 92, 99, 101, 102, 103, 108, 113, 120, "…", 655, 664, 702, 713, 718], "ζ = 1/4*": [27, 34, 41, 66, 71, 78, 80, 83, 85, 92, 95, 97, 102, 103, 108, "…", 656, 665, 695, 715, 719], "ζ = 1/2": [51, 51, 65, 65, 69, 69, 80, 80, 87, 87, 93, 93, 101, 101, 112, 112, 118, 118, 128, 128, 137, 137, 148, 148, 155, 155, 158, 158, 170, 170, "…", 593, 593, 647, 647, 658, 658, 679, 679, 718, 718]}}, "density_of_states": {"bin_width_cm-1": 40, "percent_of_modes": [0, 3, 11, 10, 12, 11, 9, 9, 8, 0, 2, 3, 6, 4, 2, 1, 5, 2, 0]}, "mean_frequency_cm-1": 295, "mean_frequency_by_element_cm-1": {"Y": 194, "V": 378, "F": 298}, "debye_temperature_of_the_mean_frequency_K": 566, "widest_gap_cm-1": 57, "branch_groups": [{"branches": 80, "range_cm-1": [0, 362], "kinetic_energy_percent": {"F": 77, "Y": 14}}, {"branches": 28, "range_cm-1": [419, 737], "kinetic_energy_percent": {"F": 80, "V": 18}}], "zero_point_energy_meV_per_atom": 54.9, "vibrational_free_energy_meV_per_atom": {"50 K": 55, "100 K": 53, "200 K": 41, "298 K": 21, "600 K": -78, "1000 K": -267}, "vibrational_entropy_J_per_K_mol_atoms": {"50 K": 1.6, "100 K": 6.1, "200 K": 15.6, "298 K": 23.2, "600 K": 38.9, "1000 K": 51.2}, "isochoric_heat_capacity_J_per_K_mol_atoms": {"50 K": 3.7, "100 K": 10.0, "200 K": 17.3, "298 K": 20.6, "600 K": 23.6, "1000 K": 24.5}, "isochoric_specific_heat_at_298_K_J_per_g_K": 0.678, "mean_on_site_force_constant_N_per_m": {"Y": 252, "V": 551, "F": 132}, "rms_displacement_along_one_axis_at_298_K_Å": {"Y": 0.075, "V": 0.073, "F": 0.116}, "rms_displacement_along_one_axis_at_0_K_Å": {"Y": 0.036, "V": 0.038, "F": 0.066}, "rms_displacement_by_axis_at_298_K_Å": {"Y": {"a": 0.074, "b": 0.072, "c": 0.075}, "V": {"a": 0.076, "b": 0.073, "c": 0.071}, "F": {"a": 0.116, "b": 0.118, "c": 0.116}}}, "ground_state": {"method": "r²SCAN+U", "program": "dft", "energy_above_hull_meV_per_atom": 0, "magnetic_order": "ferromagnetic", "kind_of_order_is_decided_in_this_method": false}, "notes_on_the_results": {"notes": ["The zone's boundary is listed only where a wave doubles the cell. The softest mode there has 45% of its kinetic energy on F, 36% on Y and 19% on V, and moves the atoms mostly along b.", "The forces are those of its calculated ferromagnetic order at 0 K.", "The remaining notes are on the crystal's structure and ground state.", "The magnetic order is undecided, since the lowest states are too close to rank with confidence.", "The gap depends on the order: in r²SCAN+U and on the same k-points, another state, with opposed spins and no net moment, has a gap that is 0.11 eV wider."]}, "run_times": {"this_property": ["r²SCAN+U single point, 247 runs (spin-polarised): from 40 s (36 atoms, 64 k-points) to 16 min (72 atoms, 32 k-points) on 16 vCPUs, summing to 14 h.", "PBEsol+U single point, 2 runs (36 atoms, 24 k-points, spin-polarised): 33 to 44 s each on 4 vCPUs (Intel Xeon).", "PBEsol+U single point (36 atoms, 96 k-points, spin-polarised): 17 s on 16 vCPUs (AMD EPYC).", "PBEsol+U search for the lowest filling of the orbitals (36 atoms, 9 k-points, spin-polarised, light settings): 5.3 min on 4 vCPUs (Intel Xeon).", "PBEsol+U relaxation (36 atoms, 24 k-points, spin-polarised, 6 steps): 42 s on 16 vCPUs (Intel Xeon).", "PBEsol+U single point with band energies, 2 runs (36 atoms, 96 k-points, spin-polarised): 26 s (bands at 61 k-points) and 52 s (bands at 42 k-points) on 16 vCPUs.", "PBEsol+U DFPT permittivity and Born charges with their ground state (36 atoms, 50 k-points, further k-points of its own for the field's response, spin-polarised): 2.5 min on 16 vCPUs (AMD EPYC).", "phonopy, phonon spectrum and thermal properties from given force constants (36 atoms): 11 s on 4 vCPUs (AMD EPYC).", "phonopy, phonon density of states from given force constants (36 atoms): 4 s on 4 vCPUs (AMD EPYC).", "phonopy, phonon dispersion from given force constants (36 atoms): 3 s on 4 vCPUs (AMD EPYC).", "Together these used 231 vCPU-hours."]}}